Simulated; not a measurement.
{"formula": "MgZnSe2", "space_group": "Pmn2_1", "property": "point defect", "of": {"defect": "Li on Zn's site"}, "method": {"name": "DD-RSH-CAM supercell at one k-point, with the atoms held where r²SCAN+rVV10 left them after a search in PBEsol, and corrected for its size", "program": "VASP 6.6.1, with our DFT code for the band gap and the permittivities, and pydefect 0.10.1 for the correction", "known_error": "Four deep acceptors' levels were 0.4 to 1.2 eV deeper than measured."}, "notes": ["Charges from +1 to −1 were calculated, in a supercell of 48 atoms whose images lie 10.0 Å apart. There, at one mean-value k-point, away from Γ, VASP relaxed ten defect structures with PBEsol, and then, with r²SCAN+rVV10, the best at each charge that the defect held. A relaxation stops, often at its first step in the second functional, once it is predicted to gain under 4 meV more in the first or 8 meV in the second, and that gain is counted. One that runs out of steps may have up to 50 meV left. The size correction (after Kumagai and Oba) uses a static permittivity of 7.8 to 8.0 by axis.", "VASP then ran DD-RSH-CAM on four of the defect's structures and on the perfect cell, with the atoms held. Those are the states that were stable in r²SCAN or might become so, and the hybrid hasn't tested any other charge. The valence-band top is the perfect cell's highest level, moved by r²SCAN's step from its k-point to the true top, and the gap of 3.8 eV is DD-RSH-CAM's by our DFT code. DD-RSH-CAM's share of exact exchange falls from 100% at short range to 19% at long range, which is the inverse of the crystal's electronic permittivity, and is half way between at 0.4 Å.", "This Li has no valence electron left to give once the defect's charge is −1, so at +1 the further holes are on the host's atoms. Only the nearest neighbours are listed, so longer bonds may be left out.", "The remaining notes are on the crystal's structure and ground state.", "The gap in r²SCAN+rVV10 is typically 20 to 30% too narrow, by our tests."], "caution": "Some of these results are doubtful; see the notes after them.", "structure": {"cell": {"a": 4.08, "b": 8.203, "c": 5.783}, "sites": [["Mg", "2a", 0, 0.1315, 0], ["Zn", "2a", 0, 0.6188, 0.004], ["Se", "2a", 0, 0.3832, 0.264], ["Se", "2a", 0, 0.8679, 0.2374]], "relaxed_in": "r²SCAN+rVV10", "starting_structure": "a calculated one from the Alexandria database"}, "values": {"host_band_gap_eV": 3.77, "stable_charges": [1, 0, -1], "further_charges_may_be_stable": true, "transition_levels": [{"charges": "+1/0", "above_valence_band_eV": 0.47, "below_conduction_band_eV": 3.3}, {"charges": "0/-1", "above_valence_band_eV": 0.61, "below_conduction_band_eV": 3.16}]}, "ground_state": {"method": "r²SCAN+rVV10", "program": "our DFT code", "energy_above_hull_meV_per_atom": 25, "magnetic_order": "none"}, "notes_on_the_results": {"notes": ["As the Fermi level rises through the gap, the defect's charge goes from +1 to 0, then −1. (+1/0) lies 0.47 eV above the valence-band top and 3.30 eV below the conduction-band bottom. (0/−1) lies 0.61 eV above the valence-band top and 3.16 eV below the conduction-band bottom.", "Counting from the valence-band top, the study from r²SCAN+rVV10's energies, in HSE06's gap of 3.0 eV, has (0/−1) at 0.59 eV. That puts (0/−1) 2.39 eV below HSE06's conduction-band bottom. That study's energy at a charge of 0 isn't plain r²SCAN's, whose self-interaction tends to spread a carrier. The trapped hole's energy is taken from its orbital, as calculated in the same structure without that carrier.", "At a charge of −1, it has 4 Se at 2.47 to 2.51 Å, where Zn had 4 Se at 2.46 Å. At a charge of 0, with one unpaired electron and 66% of the atoms' spin on one Se, it has 4 Se at 2.43 to 2.87 Å, where Zn had 4 Se at 2.46 Å. At a charge of +1, it has 4 Se at 2.38 to 2.56 Å, where Zn had 4 Se at 2.46 Å, and lies 0.6 Å off the site, and one Se atom has moved 1.0 Å off its site, and two Se have formed a bond of 2.43 Å.", "With self-interaction taken out, the study in r²SCAN traps a hole 0.59 eV from the valence-band top, at a charge of 0. Methods can differ by half an eV or more on such a carrier, even on one structure.", "No starting structure put a second hole into the first one's distortion, so a state with two may lie lower than any here, which would deepen its level or add one.", "The charge 0 is stable by only 0.07 eV, which is within this method's error, so it may not be stable at all.", "Another form of this crystal is 1 meV per atom lower, so this one may be unstable to a distortion that this supercell can't hold."]}, "run_times": {"this_property": ["Our DFT code, r²SCAN DFPT permittivity and Born charges with their ground state (8 atoms, 80 k-points, 350-point k-mesh for the density and further k-points of its own for the field's response): 69 s on 16 vCPUs (Intel Xeon).", "Our DFT code, RPA@r²SCAN dielectric matrix at one q-point with its ground state (8 atoms, 4 k-points, 807 empty bands, 150 eV screening cutoff): 28 s on 16 vCPUs (Intel Xeon).", "Our DFT code, DD-RSH-CAM single point (8 atoms, 64 k-points): 44 s on 16 vCPUs (Intel Xeon).", "Our DFT code, r²SCAN single point, 2 runs (8 atoms): 10 s (48 k-points) and 13 s (210 k-points) on 4 vCPUs.", "Our DFT code, r²SCAN single point with band energies, 3 runs (8 atoms): from 6 s (48 k-points, bands at 4 k-points) to 13 s (48 k-points, bands at 87 k-points) on 4 vCPUs (AMD EPYC), summing to 26 s.", "Our DFT code, HSE06 single point (8 atoms, 64 k-points): 44 s on 16 vCPUs (Intel Xeon).", "Our DFT code, r²SCAN DFPT Γ-point phonons, permittivity and Born charges with their ground state (8 atoms, 80 k-points, 350-point k-mesh for the density and further k-points of its own for the field's response): 2.2 min on 4 vCPUs (AMD EPYC 9R45).", "pydefect, finite-size charge corrections, 15 runs: 2 to 4 s each on 4 vCPUs (AMD EPYC), summing to 38 s.", "Its runs, timed or not, include those on the perfect crystal, and the semilocal search for the defect's structures."]}}